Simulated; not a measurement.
{"material": "amorphous Ge₀.₉Hf₀.₁O₁.₂₂N₀.₅₂ on 4H-SiC", "family": "amorphous insulators on GaN and silicon carbide", "design": {"channel": "4H-SiC", "host": "Ge", "guest": "Hf", "share": 0.1, "nitrogen": 0.3}, "what": "one periodic stack of amorphous Ge₀.₉Hf₀.₁O₁.₂₂N₀.₅₂ and 4H-SiC(0001), with two interfaces", "formula": "Hf4C120Ge36H24N24O56Si120", "method": "Quenched from the melt with the learned potential PET-MAD, and partly relaxed in r²SCAN with the channel's inner planes held. The barriers use this stack's line-up, HSE06 edges for the channel, and dielectric-dependent PBE0 edges for the vibrating glass. The channel is two mirrored halves, whose backs are capped with hydrogen and face each other across a gap.", "check_against_measurements": {"summary": "Barriers for holes were compared with 18 photoemission values from three groups, mostly of simple oxides on GaN. A change of insulator within one group's values was 0.63 eV off, against 1.03 eV for predicting no change, but among the metal oxides alone it was hardly better than predicting no change. Barriers for electrons failed the same check (1.6 eV off, no better than no change), and oxynitrides, the interface's own dipole and the other properties are unchecked.", "properties": {"barrier for holes": {"bar": "missed, with an error in a change of 0.63 eV, where 0.5 was allowed and predicting no change gives 1.03", "least_change_taken_as_resolved": "0.65 eV"}}, "failed": {"barrier for electrons": "an error in a change of 1.63 eV, against a bar of 0.50 and 1.60 for predicting no change"}}, "caveats": ["By our own rule, a cell is partly crystallised if its cations' strongest Bragg peak is over half a perfect crystal's. Glassy ones have 0.15 to 0.4 of it, and some lie between.", "The hybrid's gaps of these glasses can miss those of real films by about 2 eV either way. Silica's is 9.9 eV against a measured 8.9 (Afanas'ev and Stesmans, 2000), and MgO's barriers on GaN are 2.3 eV for holes and 0.1 for electrons, against a measured 1.2 and 2.8 (Supardan and colleagues, 2019)."], "caution": "Some of these results are doubtful; see the notes after them.", "quench_ps": 13.8, "partly_crystallised": false, "strongest_bragg_peak_of_the_cations": 0.252, "barriers_ev": {"electrons": 0.272, "holes": 1.235}, "r2scan_gap_at_one_k_point_ev": 2.491, "largest_force_left_ev_angstrom": 0.087, "structure_from_learned_potential": {"lattice_angstrom": [[9.228, 5.328, 0.0], [-9.228, 5.328, 0.0], [0.0, 0.0, 45.652]], "sites_fractional": [["Si", 0.0049, 0.4978, 0.5991], ["Si", 0.1675, 0.8365, 0.6001], ["Si", 0.9924, 0.9965, 0.5994], ["Si", 0.1704, 0.332, 0.601], ["Si", 0.3292, 0.6683, 0.6002], ["Si", 0.3293, 0.1605, 0.6015], ["Si", 0.5012, 0.5, 0.5996], ["Si", 0.6611, 0.8304, 0.599], ["Si", 0.499, 0.9959, 0.5997], ["Si", 0.6641, 0.3307, 0.5991], ["Si", 0.8352, 0.6621, 0.6037], ["Si", 0.8271, 0.165, 0.6012], ["C", 0.1649, 0.6681, 0.5857], ["C", 0.3341, 0.0003, 0.5864], ["C", 0.1645, 0.1633, 0.5871], ["C", 0.3335, 0.5009, 0.5868], ["C", 0.4961, 0.83, 0.5852], ["C", 0.4956, 0.3301, 0.5867], ["C", 0.6702, 0.6651, 0.5876], ["C", 0.8279, 0.9996, 0.5863], ["C", 0.664, 0.1649, 0.5859], ["C", 0.8349, 0.4989, 0.5875], ["C", 0.9965, 0.83, 0.5873], ["C", 0.0005, 0.3282, 0.5872], ["Si", 0.1665, 0.6673, 0.5449], ["Si", 0.3336, 0.0006, 0.5452], ["Si", 0.1665, 0.1662, 0.5454], ["Si", 0.3333, 0.5003, 0.5453], ["Si", 0.499, 0.8326, 0.5447], ["Si", 0.4985, 0.3321, 0.5452], ["Si", 0.6679, 0.6663, 0.5456], ["Si", 0.8322, 0.0004, 0.5451], ["Si", 0.6663, 0.1662, 0.545], ["Si", 0.8339, 0.5008, 0.5456], ["Si", 0.9987, 0.8319, 0.5456], ["Si", 0.0001, 0.3318, 0.5454], ["C", 0.1667, 0.5, 0.5315], ["C", 0.3333, 0.8333, 0.5315], ["C", 0.1667, 1.0, 0.5315], ["C", 0.3333, 0.3333, 0.5315], ["C", 0.5, 0.6667, 0.5315], ["C", 0.5, 0.1667, 0.5315], ["C", 0.6667, 0.5, 0.5315], ["C", 0.8333, 0.8333, 0.5315], ["C", 0.6667, 1.0, 0.5315], ["C", 0.8333, 0.3333, 0.5315], ["C", 0.0, 0.6667, 0.5315], ["C", 0.0, 0.1667, 0.5315], ["Si", 0.1667, 0.5, 0.49], ["Si", 0.3333, 0.8333, 0.49], ["Si", 0.1667, 1.0, 0.49], ["Si", 0.3333, 0.3333, 0.49], ["Si", 0.5, 0.6667, 0.49], ["Si", 0.5, 0.1667, 0.49], ["Si", 0.6667, 0.5, 0.49], ["Si", 0.8333, 0.8333, 0.49], ["Si", 0.6667, 1.0, 0.49], ["Si", 0.8333, 0.3333, 0.49], ["Si", 0.0, 0.6667, 0.49], ["Si", 0.0, 0.1667, 0.49], ["C", 0.1667, 0.6667, 0.4762], ["C", 0.3333, 0.0, 0.4762], ["C", 0.1667, 0.1667, 0.4762], ["C", 0.3333, 0.5, 0.4762], ["C", 0.5, 0.8333, 0.4762], ["C", 0.5, 0.3333, 0.4762], ["C", 0.6667, 0.6667, 0.4762], ["C", 0.8333, 0.0, 0.4762], ["C", 0.6667, 0.1667, 0.4762], ["C", 0.8333, 0.5, 0.4762], ["C", 0.0, 0.8333, 0.4762], ["C", 0.0, 0.3333, 0.4762], ["Si", 0.1667, 0.6667, 0.4348], ["Si", 0.3333, 0.0, 0.4348], ["Si", 0.1667, 0.1667, 0.4348], ["Si", 0.3333, 0.5, 0.4348], ["Si", 0.5, 0.8333, 0.4348], ["Si", 0.5, 0.3333, 0.4348], ["Si", 0.6667, 0.6667, 0.4348], ["Si", 0.8333, 0.0, 0.4348], ["Si", 0.6667, 0.1667, 0.4348], ["Si", 0.8333, 0.5, 0.4348], ["Si", 0.0, 0.8333, 0.4348], ["Si", 0.0, 0.3333, 0.4348], ["C", 1.0, 0.5, 0.4212], ["C", 0.1667, 0.8333, 0.4212], ["C", 0.0, 0.0, 0.4212], ["C", 0.1667, 0.3333, 0.4212], ["C", 0.3333, 0.6667, 0.4212], ["C", 0.3333, 0.1667, 0.4212], ["C", 0.5, 0.5, 0.4212], ["C", 0.6667, 0.8333, 0.4212], ["C", 0.5, 1.0, 0.4212], ["C", 0.6667, 0.3333, 0.4212], ["C", 0.8333, 0.6667, 0.4212], ["C", 0.8333, 0.1667, 0.4212], ["Si", 1.0, 0.5, 0.3797], ["Si", 0.1667, 0.8333, 0.3797], ["Si", 0.0, 0.0, 0.3797], ["Si", 0.1667, 0.3333, 0.3797], ["Si", 0.3333, 0.6667, 0.3797], ["Si", 0.3333, 0.1667, 0.3797], ["Si", 0.5, 0.5, 0.3797], ["Si", 0.6667, 0.8333, 0.3797], ["Si", 0.5, 1.0, 0.3797], ["Si", 0.6667, 0.3333, 0.3797], ["Si", 0.8333, 0.6667, 0.3797], ["Si", 0.8333, 0.1667, 0.3797], ["C", 0.1667, 0.6667, 0.3659], ["C", 0.3333, 0.0, 0.3659], ["C", 0.1667, 0.1667, 0.3659], ["C", 0.3333, 0.5, 0.3659], ["C", 0.5, 0.8333, 0.3659], ["C", 0.5, 0.3333, 0.3659], ["C", 0.6667, 0.6667, 0.3659], ["C", 0.8333, 0.0, 0.3659], ["C", 0.6667, 0.1667, 0.3659], ["C", 0.8333, 0.5, 0.3659], ["C", 0.0, 0.8333, 0.3659], ["C", 0.0, 0.3333, 0.3659], ["H", 0.1667, 0.6667, 0.3424], ["H", 0.3333, 0.0, 0.3424], ["H", 0.1667, 0.1667, 0.3424], ["H", 0.3333, 0.5, 0.3424], ["H", 0.5, 0.8333, 0.3424], ["H", 0.5, 0.3333, 0.3424], ["H", 0.6667, 0.6667, 0.3424], ["H", 0.8333, 0.0, 0.3424], ["H", 0.6667, 0.1667, 0.3424], ["H", 0.8333, 0.5, 0.3424], ["H", 0.0, 0.8333, 0.3424], ["H", 0.0, 0.3333, 0.3424], ["Si", 0.9971, 0.5073, 0.9988], ["Si", 0.1743, 0.8434, 0.0006], ["Si", 0.0003, 0.0027, 0.0004], ["Si", 0.1638, 0.3378, 0.9988], ["Si", 0.3391, 0.6698, 0.9987], ["Si", 0.3319, 0.1724, 0.0026], ["Si", 0.5046, 0.5014, 0.9999], ["Si", 0.6691, 0.8377, 0.0009], ["Si", 0.5027, 0.0036, 0.0021], ["Si", 0.6637, 0.3345, 0.999], ["Si", 0.84, 0.6742, 0.0008], ["Si", 0.8367, 0.1754, 0.9997], ["C", 0.17, 0.6713, 0.0117], ["C", 0.3369, 0.0064, 0.015], ["C", 0.164, 0.1715, 0.014], ["C", 0.335, 0.5014, 0.0126], ["C", 0.5009, 0.8354, 0.0143], ["C", 0.5013, 0.3364, 0.0142], ["C", 0.6703, 0.6708, 0.014], ["C", 0.8351, 0.0057, 0.0132], ["C", 0.6693, 0.1715, 0.014], ["C", 0.8311, 0.5023, 0.0134], ["C", 0.0057, 0.8397, 0.0144], ["C", 0.0013, 0.3416, 0.0132], ["Si", 0.1673, 0.6671, 0.0544], ["Si", 0.3337, 0.0008, 0.0559], ["Si", 0.1657, 0.1678, 0.0553], ["Si", 0.3334, 0.5001, 0.0546], ["Si", 0.4998, 0.8331, 0.0554], ["Si", 0.5008, 0.3343, 0.0554], ["Si", 0.6672, 0.6671, 0.0552], ["Si", 0.8336, 0.0011, 0.055], ["Si", 0.6675, 0.168, 0.0553], ["Si", 0.8326, 0.4999, 0.0549], ["Si", 0.0011, 0.8345, 0.0555], ["Si", 0.0002, 0.335, 0.0548], ["C", 0.1667, 0.5, 0.0688], ["C", 0.3333, 0.8333, 0.0688], ["C", 0.1667, 1.0, 0.0688], ["C", 0.3333, 0.3333, 0.0688], ["C", 0.5, 0.6667, 0.0688], ["C", 0.5, 0.1667, 0.0688], ["C", 0.6667, 0.5, 0.0688], ["C", 0.8333, 0.8333, 0.0688], ["C", 0.6667, 1.0, 0.0688], ["C", 0.8333, 0.3333, 0.0688], ["C", 0.0, 0.6667, 0.0688], ["C", 0.0, 0.1667, 0.0688], ["Si", 0.1667, 0.5, 0.1103], ["Si", 0.3333, 0.8333, 0.1103], ["Si", 0.1667, 1.0, 0.1103], ["Si", 0.3333, 0.3333, 0.1103], ["Si", 0.5, 0.6667, 0.1103], ["Si", 0.5, 0.1667, 0.1103], ["Si", 0.6667, 0.5, 0.1103], ["Si", 0.8333, 0.8333, 0.1103], ["Si", 0.6667, 1.0, 0.1103], ["Si", 0.8333, 0.3333, 0.1103], ["Si", 0.0, 0.6667, 0.1103], ["Si", 0.0, 0.1667, 0.1103], ["C", 0.1667, 0.6667, 0.1241], ["C", 0.3333, 0.0, 0.1241], ["C", 0.1667, 0.1667, 0.1241], ["C", 0.3333, 0.5, 0.1241], ["C", 0.5, 0.8333, 0.1241], ["C", 0.5, 0.3333, 0.1241], ["C", 0.6667, 0.6667, 0.1241], ["C", 0.8333, 0.0, 0.1241], ["C", 0.6667, 0.1667, 0.1241], ["C", 0.8333, 0.5, 0.1241], ["C", 0.0, 0.8333, 0.1241], ["C", 0.0, 0.3333, 0.1241], ["Si", 0.1667, 0.6667, 0.1655], ["Si", 0.3333, 0.0, 0.1655], ["Si", 0.1667, 0.1667, 0.1655], ["Si", 0.3333, 0.5, 0.1655], ["Si", 0.5, 0.8333, 0.1655], ["Si", 0.5, 0.3333, 0.1655], ["Si", 0.6667, 0.6667, 0.1655], ["Si", 0.8333, 0.0, 0.1655], ["Si", 0.6667, 0.1667, 0.1655], ["Si", 0.8333, 0.5, 0.1655], ["Si", 0.0, 0.8333, 0.1655], ["Si", 0.0, 0.3333, 0.1655], ["C", 1.0, 0.5, 0.1791], ["C", 0.1667, 0.8333, 0.1791], ["C", 0.0, 0.0, 0.1791], ["C", 0.1667, 0.3333, 0.1791], ["C", 0.3333, 0.6667, 0.1791], ["C", 0.3333, 0.1667, 0.1791], ["C", 0.5, 0.5, 0.1791], ["C", 0.6667, 0.8333, 0.1791], ["C", 0.5, 1.0, 0.1791], ["C", 0.6667, 0.3333, 0.1791], ["C", 0.8333, 0.6667, 0.1791], ["C", 0.8333, 0.1667, 0.1791], ["Si", 1.0, 0.5, 0.2206], ["Si", 0.1667, 0.8333, 0.2206], ["Si", 0.0, 0.0, 0.2206], ["Si", 0.1667, 0.3333, 0.2206], ["Si", 0.3333, 0.6667, 0.2206], ["Si", 0.3333, 0.1667, 0.2206], ["Si", 0.5, 0.5, 0.2206], ["Si", 0.6667, 0.8333, 0.2206], ["Si", 0.5, 1.0, 0.2206], ["Si", 0.6667, 0.3333, 0.2206], ["Si", 0.8333, 0.6667, 0.2206], ["Si", 0.8333, 0.1667, 0.2206], ["C", 0.1667, 0.6667, 0.2344], ["C", 0.3333, 0.0, 0.2344], ["C", 0.1667, 0.1667, 0.2344], ["C", 0.3333, 0.5, 0.2344], ["C", 0.5, 0.8333, 0.2344], ["C", 0.5, 0.3333, 0.2344], ["C", 0.6667, 0.6667, 0.2344], ["C", 0.8333, 0.0, 0.2344], ["C", 0.6667, 0.1667, 0.2344], ["C", 0.8333, 0.5, 0.2344], ["C", 0.0, 0.8333, 0.2344], ["C", 0.0, 0.3333, 0.2344], ["H", 0.1667, 0.6667, 0.2579], ["H", 0.3333, 0.0, 0.2579], ["H", 0.1667, 0.1667, 0.2579], ["H", 0.3333, 0.5, 0.2579], ["H", 0.5, 0.8333, 0.2579], ["H", 0.5, 0.3333, 0.2579], ["H", 0.6667, 0.6667, 0.2579], ["H", 0.8333, 0.0, 0.2579], ["H", 0.6667, 0.1667, 0.2579], ["H", 0.8333, 0.5, 0.2579], ["H", 0.0, 0.8333, 0.2579], ["H", 0.0, 0.3333, 0.2579], ["O", 0.1442, 0.3356, 0.9628], ["Ge", 0.7128, 0.6743, 0.899], ["O", 0.5628, 0.6901, 0.912], ["N", 0.1277, 0.1765, 0.7401], ["N", 0.7478, 0.6352, 0.7661], ["O", 0.748, 0.0187, 0.8385], ["O", 0.8633, 0.3817, 0.6777], ["O", 0.6632, 0.829, 0.965], ["N", 0.5172, 0.1409, 0.7956], ["O", 0.4855, 0.3756, 0.9036], ["O", 0.892, 0.2301, 0.7956], ["N", 0.5173, 0.5067, 0.9622], ["Ge", 0.5544, 0.5529, 0.7558], ["Ge", 0.4886, 0.9866, 0.7726], ["Hf", 0.5618, 0.3853, 0.8621], ["N", 0.4634, 0.3495, 0.7584], ["O", 0.2537, 0.3382, 0.7971], ["O", 0.4676, 0.7558, 0.8457], ["Ge", 0.3466, 0.3327, 0.6542], ["Ge", 0.1325, 0.7125, 0.7752], ["O", 0.5534, 0.6358, 0.7231], ["Ge", 0.9061, 0.8523, 0.6609], ["N", 0.0844, 0.6555, 0.6803], ["Ge", 0.9329, 0.3762, 0.7729], ["O", 0.5057, 0.0105, 0.9661], ["O", 0.1844, 0.3534, 0.88], ["Ge", 0.5962, 0.3206, 0.7796], ["Ge", 0.2256, 0.2681, 0.8506], ["Ge", 0.7218, 0.241, 0.6586], ["N", 0.7549, 0.5404, 0.9169], ["Hf", 0.6242, 0.5983, 0.6791], ["O", 0.6666, 0.6174, 0.8638], ["Ge", 0.8413, 0.5758, 0.7402], ["O", 0.3901, 0.455, 0.8466], ["O", 0.4367, 0.1248, 0.9225], ["O", 0.3101, 0.8427, 0.769], ["O", 0.5761, 0.9314, 0.6861], ["O", 0.9855, 0.5166, 0.9626], ["O", 0.0233, 0.492, 0.6342], ["Ge", 0.7639, 0.6034, 0.807], ["O", 0.1528, 0.9973, 0.9166], ["N", 0.3209, 0.159, 0.6404], ["N", 0.1485, 0.618, 0.8579], ["N", 0.3234, 0.6864, 0.6376], ["Ge", 0.9792, 0.9904, 0.9269], ["O", 0.6525, 0.0864, 0.9123], ["N", 0.7823, 0.4042, 0.7637], ["O", 0.0634, 0.9278, 0.6819], ["N", 0.8359, 0.6606, 0.6438], ["O", 0.8658, 0.8477, 0.9053], ["Ge", 0.4267, 0.4605, 0.8092], ["Ge", 0.3548, 0.0841, 0.819], ["O", 0.8095, 0.798, 0.8151], ["Ge", 0.5049, 0.0748, 0.8917], ["O", 0.1959, 0.8663, 0.9644], ["N", 0.0435, 0.7033, 0.741], ["Ge", 0.1359, 0.3391, 0.7302], ["Ge", 0.2903, 0.0302, 0.9452], ["O", 0.9827, 0.3531, 0.7372], ["O", 0.2972, 0.4946, 0.7423], ["O", 0.9723, 0.9923, 0.6347], ["Ge", 0.1661, 0.5666, 0.6604], ["Ge", 0.4953, 0.0221, 0.7021], ["O", 0.9861, 0.1459, 0.9153], ["Ge", 0.2569, 0.2155, 0.7683], ["O", 0.8676, 0.6929, 0.9655], ["Ge", 0.3293, 0.7876, 0.8545], ["N", 0.7747, 0.5631, 0.7032], ["Ge", 0.891, 0.5597, 0.6742], ["Ge", 0.5018, 0.8245, 0.6546], ["O", 0.3206, 0.1752, 0.9668], ["Ge", 0.9211, 0.6068, 0.9388], ["Ge", 0.15, 0.8572, 0.8912], ["O", 0.5056, 0.6252, 0.7892], ["O", 0.5491, 0.0672, 0.7385], ["Hf", 0.6317, 0.8357, 0.8182], ["N", 0.6475, 0.3174, 0.9606], ["O", 0.5826, 0.1872, 0.6837], ["O", 0.4236, 0.3943, 0.6878], ["O", 0.0517, 0.7564, 0.8046], ["N", 0.8335, 0.5261, 0.8333], ["N", 0.8328, 0.1898, 0.9619], ["N", 0.5819, 0.4302, 0.8127], ["Ge", 0.3703, 0.6064, 0.7107], ["O", 0.5956, 0.216, 0.8675], ["O", 0.0109, 0.4153, 0.9128], ["Ge", 0.2303, 0.9906, 0.663], ["O", 0.7629, 0.8122, 0.6831], ["O", 0.8085, 0.1659, 0.6371], ["O", 0.926, 0.323, 0.8547], ["O", 0.5947, 0.9153, 0.7839], ["N", 0.0456, 0.1327, 0.8374], ["O", 0.5028, 0.4883, 0.6359], ["Ge", 0.5189, 0.6699, 0.9486], ["Ge", 0.0135, 0.6583, 0.841], ["N", 0.0583, 0.8392, 0.8575], ["N", 0.3423, 0.893, 0.8878], ["O", 0.1985, 0.4681, 0.6905], ["O", 0.0645, 0.7088, 0.9149], ["O", 0.0008, 0.9982, 0.9645], ["N", 0.3043, 0.9572, 0.6962], ["O", 0.6424, 0.8188, 0.6343], ["O", 0.5034, 0.9838, 0.6352], ["O", 0.4696, 0.6612, 0.6769], ["O", 0.6653, 0.3333, 0.6345], ["Ge", 0.6578, 0.1562, 0.9473], ["O", 0.3632, 0.6708, 0.9627], ["Ge", 0.5832, 0.4157, 0.9366], ["Ge", 0.1789, 0.7705, 0.7106], ["Ge", 0.0775, 0.4341, 0.8761], ["N", 0.2081, 0.0568, 0.793], ["O", 0.3303, 0.7449, 0.7173], ["O", 0.1732, 0.8555, 0.6353], ["Hf", 0.0291, 0.9433, 0.8212], ["Ge", 0.9956, 0.2837, 0.9385], ["N", 0.3482, 0.1927, 0.8501], ["Ge", 0.9063, 0.1821, 0.832], ["O", 0.1978, 0.3427, 0.6372], ["O", 0.0876, 0.5363, 0.787], ["O", 0.3371, 0.9098, 0.8272]]}, "structure_after_r2scan": {"lattice_angstrom": [[9.228, 5.328, 0.0], [-9.228, 5.328, 0.0], [0.0, 0.0, 45.652]], "sites_fractional": [["Si", 0.0038, 0.4964, 0.5988], ["Si", 0.167, 0.835, 0.5998], ["Si", 0.9916, 0.9948, 0.5995], ["Si", 0.1696, 0.3301, 0.6006], ["Si", 0.3291, 0.6672, 0.6], ["Si", 0.3286, 0.1585, 0.6015], ["Si", 0.5007, 0.4982, 0.5997], ["Si", 0.6611, 0.8289, 0.599], ["Si", 0.499, 0.9948, 0.5998], ["Si", 0.6635, 0.3288, 0.5993], ["Si", 0.8344, 0.6608, 0.6034], ["Si", 0.827, 0.1636, 0.6011], ["C", 0.1642, 0.6667, 0.5857], ["C", 0.334, 0.9986, 0.5865], ["C", 0.1635, 0.1612, 0.587], ["C", 0.3334, 0.4998, 0.5868], ["C", 0.4965, 0.8293, 0.5853], ["C", 0.4955, 0.3288, 0.5869], ["C", 0.6692, 0.6638, 0.5875], ["C", 0.8277, 0.998, 0.5864], ["C", 0.6636, 0.1637, 0.5859], ["C", 0.8336, 0.4968, 0.5875], ["C", 0.9963, 0.8291, 0.5872], ["C", 1.0, 0.3271, 0.587], ["Si", 0.1665, 0.6671, 0.5449], ["Si", 0.3337, 0.0003, 0.5452], ["Si", 0.1662, 0.1657, 0.5455], ["Si", 0.3334, 0.5003, 0.5453], ["Si", 0.499, 0.8325, 0.5447], ["Si", 0.4984, 0.3317, 0.5453], ["Si", 0.6677, 0.6661, 0.5456], ["Si", 0.8321, 0.0002, 0.5452], ["Si", 0.6661, 0.1659, 0.545], ["Si", 0.8337, 0.5004, 0.5456], ["Si", 0.9986, 0.8317, 0.5456], ["Si", 1.0, 0.3314, 0.5454], ["C", 0.1667, 0.5, 0.5315], ["C", 0.3333, 0.8333, 0.5315], ["C", 0.1667, 1.0, 0.5315], ["C", 0.3333, 0.3333, 0.5315], ["C", 0.5, 0.6667, 0.5315], ["C", 0.5, 0.1667, 0.5315], ["C", 0.6667, 0.5, 0.5315], ["C", 0.8333, 0.8333, 0.5315], ["C", 0.6667, 1.0, 0.5315], ["C", 0.8333, 0.3333, 0.5315], ["C", 0.0, 0.6667, 0.5315], ["C", 0.0, 0.1667, 0.5315], ["Si", 0.1667, 0.5, 0.49], ["Si", 0.3333, 0.8333, 0.49], ["Si", 0.1667, 1.0, 0.49], ["Si", 0.3333, 0.3333, 0.49], ["Si", 0.5, 0.6667, 0.49], ["Si", 0.5, 0.1667, 0.49], ["Si", 0.6667, 0.5, 0.49], ["Si", 0.8333, 0.8333, 0.49], ["Si", 0.6667, 1.0, 0.49], ["Si", 0.8333, 0.3333, 0.49], ["Si", 0.0, 0.6667, 0.49], ["Si", 0.0, 0.1667, 0.49], ["C", 0.1667, 0.6667, 0.4762], ["C", 0.3333, 0.0, 0.4762], ["C", 0.1667, 0.1667, 0.4762], ["C", 0.3333, 0.5, 0.4762], ["C", 0.5, 0.8333, 0.4762], ["C", 0.5, 0.3333, 0.4762], ["C", 0.6667, 0.6667, 0.4762], ["C", 0.8333, 0.0, 0.4762], ["C", 0.6667, 0.1667, 0.4762], ["C", 0.8333, 0.5, 0.4762], ["C", 0.0, 0.8333, 0.4762], ["C", 0.0, 0.3333, 0.4762], ["Si", 0.1667, 0.6667, 0.4348], ["Si", 0.3333, 0.0, 0.4348], ["Si", 0.1667, 0.1667, 0.4348], ["Si", 0.3333, 0.5, 0.4348], ["Si", 0.5, 0.8333, 0.4348], ["Si", 0.5, 0.3333, 0.4348], ["Si", 0.6667, 0.6667, 0.4348], ["Si", 0.8333, 0.0, 0.4348], ["Si", 0.6667, 0.1667, 0.4348], ["Si", 0.8333, 0.5, 0.4348], ["Si", 0.0, 0.8333, 0.4348], ["Si", 0.0, 0.3333, 0.4348], ["C", 1.0, 0.5, 0.4212], ["C", 0.1667, 0.8333, 0.4212], ["C", 0.0, 0.0, 0.4212], ["C", 0.1667, 0.3333, 0.4212], ["C", 0.3333, 0.6667, 0.4212], ["C", 0.3333, 0.1667, 0.4212], ["C", 0.5, 0.5, 0.4212], ["C", 0.6667, 0.8333, 0.4212], ["C", 0.5, 1.0, 0.4212], ["C", 0.6667, 0.3333, 0.4212], ["C", 0.8333, 0.6667, 0.4212], ["C", 0.8333, 0.1667, 0.4212], ["Si", 1.0, 0.5, 0.3797], ["Si", 0.1667, 0.8333, 0.3797], ["Si", 0.0, 0.0, 0.3797], ["Si", 0.1667, 0.3333, 0.3797], ["Si", 0.3333, 0.6667, 0.3797], ["Si", 0.3333, 0.1667, 0.3797], ["Si", 0.5, 0.5, 0.3797], ["Si", 0.6667, 0.8333, 0.3797], ["Si", 0.5, 1.0, 0.3797], ["Si", 0.6667, 0.3333, 0.3797], ["Si", 0.8333, 0.6667, 0.3797], ["Si", 0.8333, 0.1667, 0.3797], ["C", 0.1667, 0.6667, 0.3659], ["C", 0.3333, 0.0, 0.3659], ["C", 0.1667, 0.1667, 0.3659], ["C", 0.3333, 0.5, 0.3659], ["C", 0.5, 0.8333, 0.3659], ["C", 0.5, 0.3333, 0.3659], ["C", 0.6667, 0.6667, 0.3659], ["C", 0.8333, 0.0, 0.3659], ["C", 0.6667, 0.1667, 0.3659], ["C", 0.8333, 0.5, 0.3659], ["C", 0.0, 0.8333, 0.3659], ["C", 0.0, 0.3333, 0.3659], ["H", 0.1667, 0.6667, 0.3424], ["H", 0.3333, 0.0, 0.3424], ["H", 0.1667, 0.1667, 0.3424], ["H", 0.3333, 0.5, 0.3424], ["H", 0.5, 0.8333, 0.3424], ["H", 0.5, 0.3333, 0.3424], ["H", 0.6667, 0.6667, 0.3424], ["H", 0.8333, 0.0, 0.3424], ["H", 0.6667, 0.1667, 0.3424], ["H", 0.8333, 0.5, 0.3424], ["H", 0.0, 0.8333, 0.3424], ["H", 0.0, 0.3333, 0.3424], ["Si", 0.9964, 0.5048, 0.9986], ["Si", 0.1732, 0.8405, 0.0005], ["Si", 0.9997, 0.9999, 0.0005], ["Si", 0.1631, 0.3352, 0.9987], ["Si", 0.3385, 0.6677, 0.9985], ["Si", 0.3308, 0.1695, 0.0022], ["Si", 0.5035, 0.4989, 0.9998], ["Si", 0.6684, 0.8353, 0.0007], ["Si", 0.5016, 0.001, 0.002], ["Si", 0.6631, 0.3319, 0.9989], ["Si", 0.8391, 0.6721, 0.0006], ["Si", 0.836, 0.1725, 0.9998], ["C", 0.1693, 0.6689, 0.0116], ["C", 0.3361, 0.0043, 0.0149], ["C", 0.1637, 0.1693, 0.0139], ["C", 0.3341, 0.4994, 0.0125], ["C", 0.5004, 0.8336, 0.0142], ["C", 0.5002, 0.3338, 0.014], ["C", 0.6695, 0.6686, 0.0139], ["C", 0.8347, 0.0033, 0.0132], ["C", 0.6686, 0.1692, 0.0139], ["C", 0.8304, 0.5004, 0.0133], ["C", 0.0048, 0.8372, 0.0144], ["C", 0.0007, 0.3395, 0.0132], ["Si", 0.1672, 0.6667, 0.0544], ["Si", 0.3336, 0.0005, 0.0558], ["Si", 0.1657, 0.1673, 0.0552], ["Si", 0.3332, 0.4996, 0.0545], ["Si", 0.4997, 0.8328, 0.0553], ["Si", 0.5005, 0.3338, 0.0553], ["Si", 0.6671, 0.6668, 0.0551], ["Si", 0.8335, 0.0005, 0.055], ["Si", 0.6674, 0.1676, 0.0552], ["Si", 0.8323, 0.4995, 0.0548], ["Si", 0.001, 0.8341, 0.0554], ["Si", 0.0001, 0.3347, 0.0548], ["C", 0.1667, 0.5, 0.0688], ["C", 0.3333, 0.8333, 0.0688], ["C", 0.1667, 1.0, 0.0688], ["C", 0.3333, 0.3333, 0.0688], ["C", 0.5, 0.6667, 0.0688], ["C", 0.5, 0.1667, 0.0688], ["C", 0.6667, 0.5, 0.0688], ["C", 0.8333, 0.8333, 0.0688], ["C", 0.6667, 1.0, 0.0688], ["C", 0.8333, 0.3333, 0.0688], ["C", 0.0, 0.6667, 0.0688], ["C", 0.0, 0.1667, 0.0688], ["Si", 0.1667, 0.5, 0.1103], ["Si", 0.3333, 0.8333, 0.1103], ["Si", 0.1667, 1.0, 0.1103], ["Si", 0.3333, 0.3333, 0.1103], ["Si", 0.5, 0.6667, 0.1103], ["Si", 0.5, 0.1667, 0.1103], ["Si", 0.6667, 0.5, 0.1103], ["Si", 0.8333, 0.8333, 0.1103], ["Si", 0.6667, 1.0, 0.1103], ["Si", 0.8333, 0.3333, 0.1103], ["Si", 0.0, 0.6667, 0.1103], ["Si", 0.0, 0.1667, 0.1103], ["C", 0.1667, 0.6667, 0.1241], ["C", 0.3333, 0.0, 0.1241], ["C", 0.1667, 0.1667, 0.1241], ["C", 0.3333, 0.5, 0.1241], ["C", 0.5, 0.8333, 0.1241], ["C", 0.5, 0.3333, 0.1241], ["C", 0.6667, 0.6667, 0.1241], ["C", 0.8333, 0.0, 0.1241], ["C", 0.6667, 0.1667, 0.1241], ["C", 0.8333, 0.5, 0.1241], ["C", 0.0, 0.8333, 0.1241], ["C", 0.0, 0.3333, 0.1241], ["Si", 0.1667, 0.6667, 0.1655], ["Si", 0.3333, 0.0, 0.1655], ["Si", 0.1667, 0.1667, 0.1655], ["Si", 0.3333, 0.5, 0.1655], ["Si", 0.5, 0.8333, 0.1655], ["Si", 0.5, 0.3333, 0.1655], ["Si", 0.6667, 0.6667, 0.1655], ["Si", 0.8333, 0.0, 0.1655], ["Si", 0.6667, 0.1667, 0.1655], ["Si", 0.8333, 0.5, 0.1655], ["Si", 0.0, 0.8333, 0.1655], ["Si", 0.0, 0.3333, 0.1655], ["C", 1.0, 0.5, 0.1791], ["C", 0.1667, 0.8333, 0.1791], ["C", 0.0, 0.0, 0.1791], ["C", 0.1667, 0.3333, 0.1791], ["C", 0.3333, 0.6667, 0.1791], ["C", 0.3333, 0.1667, 0.1791], ["C", 0.5, 0.5, 0.1791], ["C", 0.6667, 0.8333, 0.1791], ["C", 0.5, 1.0, 0.1791], ["C", 0.6667, 0.3333, 0.1791], ["C", 0.8333, 0.6667, 0.1791], ["C", 0.8333, 0.1667, 0.1791], ["Si", 1.0, 0.5, 0.2206], ["Si", 0.1667, 0.8333, 0.2206], ["Si", 0.0, 0.0, 0.2206], ["Si", 0.1667, 0.3333, 0.2206], ["Si", 0.3333, 0.6667, 0.2206], ["Si", 0.3333, 0.1667, 0.2206], ["Si", 0.5, 0.5, 0.2206], ["Si", 0.6667, 0.8333, 0.2206], ["Si", 0.5, 1.0, 0.2206], ["Si", 0.6667, 0.3333, 0.2206], ["Si", 0.8333, 0.6667, 0.2206], ["Si", 0.8333, 0.1667, 0.2206], ["C", 0.1667, 0.6667, 0.2344], ["C", 0.3333, 0.0, 0.2344], ["C", 0.1667, 0.1667, 0.2344], ["C", 0.3333, 0.5, 0.2344], ["C", 0.5, 0.8333, 0.2344], ["C", 0.5, 0.3333, 0.2344], ["C", 0.6667, 0.6667, 0.2344], ["C", 0.8333, 0.0, 0.2344], ["C", 0.6667, 0.1667, 0.2344], ["C", 0.8333, 0.5, 0.2344], ["C", 0.0, 0.8333, 0.2344], ["C", 0.0, 0.3333, 0.2344], ["H", 0.1667, 0.6667, 0.2579], ["H", 0.3333, 0.0, 0.2579], ["H", 0.1667, 0.1667, 0.2579], ["H", 0.3333, 0.5, 0.2579], ["H", 0.5, 0.8333, 0.2579], ["H", 0.5, 0.3333, 0.2579], ["H", 0.6667, 0.6667, 0.2579], ["H", 0.8333, 0.0, 0.2579], ["H", 0.6667, 0.1667, 0.2579], ["H", 0.8333, 0.5, 0.2579], ["H", 0.0, 0.8333, 0.2579], ["H", 0.0, 0.3333, 0.2579], ["O", 0.1435, 0.331, 0.9628], ["Ge", 0.7089, 0.666, 0.8987], ["O", 0.5614, 0.6861, 0.9118], ["N", 0.122, 0.1484, 0.7406], ["N", 0.7424, 0.6163, 0.7658], ["O", 0.7457, 0.9976, 0.8387], ["O", 0.8626, 0.3784, 0.6773], ["O", 0.663, 0.826, 0.9648], ["N", 0.5133, 0.1228, 0.7959], ["O", 0.4854, 0.3679, 0.903], ["O", 0.8871, 0.2093, 0.7957], ["N", 0.5157, 0.5033, 0.9618], ["Ge", 0.5497, 0.5357, 0.7552], ["Ge", 0.4841, 0.9669, 0.7733], ["Hf", 0.5636, 0.3749, 0.8616], ["N", 0.4613, 0.3306, 0.7577], ["O", 0.25, 0.3174, 0.7954], ["O", 0.4632, 0.7392, 0.8467], ["Ge", 0.3435, 0.3295, 0.6542], ["Ge", 0.1278, 0.6915, 0.7753], ["O", 0.5453, 0.622, 0.7235], ["Ge", 0.9083, 0.8504, 0.6611], ["N", 0.0824, 0.653, 0.68], ["Ge", 0.9265, 0.3555, 0.773], ["O", 0.5046, 0.0062, 0.966], ["O", 0.1816, 0.3363, 0.8801], ["Ge", 0.5934, 0.3016, 0.7792], ["Ge", 0.2235, 0.2501, 0.851], ["Ge", 0.7208, 0.2356, 0.6586], ["N", 0.7525, 0.5338, 0.9167], ["Hf", 0.6246, 0.5981, 0.6788], ["O", 0.6606, 0.6094, 0.8634], ["Ge", 0.8387, 0.5617, 0.7396], ["O", 0.3846, 0.4362, 0.8457], ["O", 0.4324, 0.1154, 0.9219], ["O", 0.3058, 0.8229, 0.7697], ["O", 0.5779, 0.9275, 0.6862], ["O", 0.9832, 0.5119, 0.9625], ["O", 0.0216, 0.4918, 0.6339], ["Ge", 0.7593, 0.5849, 0.8064], ["O", 0.1485, 0.9874, 0.9164], ["N", 0.3199, 0.1561, 0.6407], ["N", 0.1435, 0.601, 0.858], ["N", 0.3244, 0.6866, 0.6375], ["Ge", 0.9746, 0.9798, 0.9272], ["O", 0.6503, 0.0794, 0.9125], ["N", 0.7802, 0.3889, 0.7637], ["O", 0.0667, 0.9284, 0.6819], ["N", 0.8353, 0.6588, 0.6438], ["O", 0.8643, 0.8384, 0.9049], ["Ge", 0.4208, 0.4395, 0.8083], ["Ge", 0.3523, 0.0662, 0.8195], ["O", 0.8065, 0.7799, 0.8142], ["Ge", 0.5016, 0.0635, 0.8917], ["O", 0.1945, 0.8612, 0.9644], ["N", 0.041, 0.6874, 0.7412], ["Ge", 0.129, 0.3117, 0.7328], ["Ge", 0.2874, 0.0238, 0.945], ["O", 0.976, 0.3268, 0.7377], ["O", 0.2882, 0.4741, 0.7411], ["O", 0.9695, 0.988, 0.6348], ["Ge", 0.1654, 0.5662, 0.6597], ["Ge", 0.4961, 0.0152, 0.7027], ["O", 0.982, 0.1353, 0.9155], ["Ge", 0.258, 0.1927, 0.7679], ["O", 0.8658, 0.6897, 0.9652], ["Ge", 0.3244, 0.7709, 0.8552], ["N", 0.7719, 0.5558, 0.703], ["Ge", 0.8892, 0.5554, 0.6735], ["Ge", 0.5019, 0.8221, 0.6545], ["O", 0.319, 0.1697, 0.9663], ["Ge", 0.9179, 0.6011, 0.9389], ["Ge", 0.1474, 0.8471, 0.8912], ["O", 0.5011, 0.606, 0.789], ["O", 0.5446, 0.0519, 0.7395], ["Hf", 0.6265, 0.8137, 0.819], ["N", 0.6442, 0.3114, 0.9604], ["O", 0.5861, 0.1824, 0.685], ["O", 0.4158, 0.3927, 0.6881], ["O", 0.0439, 0.733, 0.8048], ["N", 0.8234, 0.5095, 0.8345], ["N", 0.8314, 0.1863, 0.9619], ["N", 0.5769, 0.411, 0.8122], ["Ge", 0.3604, 0.5874, 0.7092], ["O", 0.5959, 0.2058, 0.8677], ["O", 0.0106, 0.4043, 0.9126], ["Ge", 0.2329, 0.9869, 0.6631], ["O", 0.7654, 0.8094, 0.6839], ["O", 0.8082, 0.1627, 0.637], ["O", 0.9241, 0.3057, 0.8543], ["O", 0.5891, 0.8953, 0.7852], ["N", 0.0445, 0.1153, 0.8369], ["O", 0.5019, 0.4846, 0.6361], ["Ge", 0.5181, 0.6672, 0.9486], ["Ge", 0.0064, 0.6392, 0.8416], ["N", 0.0553, 0.8236, 0.8573], ["N", 0.339, 0.8817, 0.8877], ["O", 0.1959, 0.4653, 0.6879], ["O", 0.0621, 0.699, 0.9149], ["O", 0.0013, 0.9944, 0.9646], ["N", 0.3051, 0.9475, 0.6961], ["O", 0.6424, 0.8155, 0.6345], ["O", 0.5045, 0.9825, 0.6354], ["O", 0.4727, 0.6606, 0.6772], ["O", 0.663, 0.3281, 0.6349], ["Ge", 0.6561, 0.1512, 0.9473], ["O", 0.3629, 0.6683, 0.9626], ["Ge", 0.5795, 0.4093, 0.9364], ["Ge", 0.1785, 0.761, 0.7107], ["Ge", 0.0753, 0.4176, 0.8759], ["N", 0.2058, 0.0362, 0.7932], ["O", 0.3256, 0.7297, 0.7176], ["O", 0.172, 0.853, 0.6352], ["Hf", 0.0251, 0.9245, 0.8207], ["Ge", 0.9941, 0.2744, 0.9387], ["N", 0.3476, 0.1767, 0.8504], ["Ge", 0.9031, 0.1626, 0.8322], ["O", 0.1968, 0.3392, 0.6366], ["O", 0.0826, 0.515, 0.7868], ["O", 0.3338, 0.8914, 0.8273]]}, "definitions": "The barrier for holes is the channel's valence edge less the insulator's, and that for electrons is the insulator's conduction edge less the channel's. By our own rule, the glass's valence edge passes over one filled level for every 20 anions, which in oxides usually puts it 0.2 to 0.7 eV under the highest, and with nitrogen can put it further. Its conduction edge passes over up to as many empty levels that are spread over fewer than ten atoms.", "notes_on_the_results": {"known_limit": "Against 12 measured cases on GaN and SiC, ten of this method's conduction edges were within about 0.8 eV, as often high as low. MgO's was about 3 eV too low, and that of an oxide of Al and Ti 1.5 eV too high. So a change in the barrier for electrons between insulators was no better than predicting none. "}, "run_times": ["r²SCAN and HSE06 on the channel's crystal (8 atoms): 8 s on 16 vCPUs (Intel Xeon).", "melt, quench and vibrations of the glass with PET-MAD, 6 runs (115 atoms): 2,182 to 2,386 s each on 4 vCPUs (AMD EPYC).", "r²SCAN relaxation of the glass in the DFT code, 6 runs (115 atoms): 84 to 651 s each on 16 vCPUs (AMD EPYC, Intel Xeon).", "levels of the glass in the DFT code, once with HSE06 and twice with dielectric-dependent PBE0, 6 runs (115 atoms): 529 to 920 s each on 16 vCPUs (AMD EPYC, Intel Xeon).", "melt and quench of the insulator on the channel with PET-MAD, 10 runs (288 atoms): 850 to 1,805 s each on 16 vCPUs (AMD EPYC, Intel Xeon).", "r²SCAN relaxation of the stack in the DFT code, 10 runs (384 atoms): 177 to 505 s each on 16 vCPUs (AMD EPYC)."]}